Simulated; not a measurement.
{"formula": "Sc2MgIn5", "space_group": "Amm2", "property": "plasma frequency and Fermi velocity", "method": {"name": "r²SCAN", "program": "The DFT code and BoltzTraP2 26.3.1", "known_error": "In our tests on 28 metals, its plasma frequencies missed the measured ones by 13% in the median and were mostly too high, most of all in the magnets Fe and FeSn, at 1.7 and 2.6 times the measured."}, "notes": ["BoltzTraP2 interpolated the bands from 483 irreducible k-points. The sums over the Fermi surface are at 300 K, without spin–orbit coupling. The plasma frequency is Drude's, unscreened. All electrons are taken to have one mean free path λ, which isn't calculated. Correlations that make electrons heavier are left out."], "structure": {"cell": {"a": 5.214, "b": 6.42, "c": 10.739}, "sites": [["Sc", "2a", 0, 0, 0], ["Sc", "2b", 0.5, 0, 0.3238], ["Mg", "2a", 0, 0, 0.5016], ["In", "2b", 0.5, 0, 0.8286], ["In", "4d", 0, 0.2473, 0.7496], ["In", "4e", 0.5, 0.2427, 0.5749]], "relaxed_in": "r²SCAN", "starting_structure": "a calculated one from the Open Quantum Materials Database"}, "values": {"plasma_frequency_eV": 4.25, "rms_fermi_velocity_1e5_m_per_s": 6.0, "resistivity_times_mean_free_path_1e-16_ohm_m2": 17.5, "lowest_plasma_frequency_eV": 4.05, "highest_plasma_frequency_eV": 4.39, "resistivity_times_mean_free_path_along_best_axis_1e-16_ohm_m2": 16.7, "resistivity_times_mean_free_path_along_worst_axis_1e-16_ohm_m2": 19.0}, "ground_state": {"method": "r²SCAN", "program": "dft", "energy_above_hull_meV_per_atom": 79, "magnetic_order": "none"}, "notes_on_the_results": {"notes": ["The plasma frequency is 4.39 eV along c, 4.30 along a and 4.05 along b, with a root mean square of 4.25. On their own k-mesh, these sums have 0.43 states per eV and atom at the Fermi level.", "The resistivity times λ is 16.7 × 10⁻¹⁶ Ω m² along a, 17.1 along c and 19.0 along b, with a harmonic mean of 17.5.", "The remaining notes are on the crystal's structure and ground state.", "The crystal lies 79 meV per atom above another structure of this formula, one built by analogy with a form of Sc₂CdIn₅, in space group Pbam."]}, "run_times": {"this_property": ["r²SCAN single point with band energies (8 atoms, 240 k-points, bands at 80 k-points): 32 s on 4 vCPUs (Intel Xeon).", "r²SCAN single point with band energies, 4 runs (8 atoms, 240 k-points): from 8 s (bands at 195 k-points) to 19 s (bands at 483 k-points) on 16 vCPUs, summing to 48 s.", "BoltzTraP2, band interpolation and Boltzmann transport, 3 runs (8 atoms, 5 bands): from 4 s (80 irreducible k-points) to 6 s (195 irreducible k-points) on 4 vCPUs (AMD EPYC), summing to 15 s.", "Together these used 16 vCPU-minutes."]}}